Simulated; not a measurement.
{"formula": "Ag3SbS3", "space_group": "R3c", "property": "spin–orbit splittings at the band edges", "method": {"name": "r²SCAN with spin–orbit coupling", "program": "dft", "known_error": "In our tests on 11 semiconductors with no atom heavier than tellurium, r²SCAN's split-off energies were typically 5% under the measured ones (in Carrier and Wei, arXiv:cond-mat/0403409), while its gaps are usually too narrow, and its spin splittings have had only one test against measurement (Sakano et al., arXiv:1205.3005)."}, "notes": ["The bands, and so the gap, were made self-consistent with spin–orbit coupling, with no atom moved.", "Coordinates of k are in the reciprocal axes of the conventional cell.", "The remaining notes are on the crystal's structure and ground state.", "A real form can lie above another if it is made at high pressure or temperature. DFT can also misrank two forms, as r²SCAN puts rutile above anatase, and hcp Co above bcc.", "r²SCAN puts Cu's and Ag's filled d levels too high, so such a compound's gap is typically 0.6 to 1.1 eV too narrow, and can close."], "caution": "The crystal's structure or ground state is in some doubt; see the notes after the results.", "values": {"r²SCAN_gap_without_the_coupling_eV": 1.13, "r²SCAN_gap_with_the_coupling_eV": 1.12, "valence_top_at": "Γ", "conduction_bottom_at": "near k = (0.49, 0.49, 0)", "valence_spin_splitting_meV": 0, "valence_spin_splitting_coefficient_α_eV_Å": "under 0.05", "conduction_spin_splitting_meV": 7, "conduction_spin_splitting_coefficient_α_eV_Å": 0.28}, "measured": ["The measured band gap is 1.91 eV, at 300 K, from the optical absorption edge, on a single crystal, taken here to be of the form with space group R3c (Rudysh et al., Physical Chemistry Chemical Physics, 2023).", "A measured gap includes the effects of vibrations and of spin–orbit coupling, which usually narrow it, and an optical one is lower again by the exciton's binding. Where the gap is indirect, a value that isn't said to be direct or indirect may be the lowest direct gap.", "Measured: band gap 1.9 eV (approximate).", "Measured: optical gap 1.93 eV (pyrargite, single crystal, 300 K, absorption edge)."], "structure": {"cell": {"a": 10.931, "c": 9.261}, "sites": [["Ag", "18b", 0.0415, 0.4139, 0], ["Sb", "6a", 0, 0, 0.1333], ["S", "18b", 0.2135, 0.441, 0.6656]], "relaxed_in": "r²SCAN", "starting_structure": "a measured one from the Crystallography Open Database"}, "ground_state": {"method": "r²SCAN", "program": "dft", "energy_above_hull_meV_per_atom": 9, "magnetic_order": "none"}, "notes_on_the_results": {"notes": ["Without the coupling, neither edge is a threefold level that lies clear of the other bands, so no split-off energy is given.", "Spins at the valence edge: the band's two branches lie within 1 meV of each other. Near Γ they have no splitting that is linear in k, or one with a coefficient under 0.05 eV Å.", "Spins at the conduction edge: the band's two branches lie 6.7 meV apart. The edge lies 0.012 Å⁻¹ from the zone-boundary point k = (0.5, 0.5, 0), where time reversal makes them meet, and 1.7 meV lower than the band there. Near that point they part by 2αk, with a linear coefficient α of 0.28 eV Å along [1 1 0], 0.05 along [2 −2 −3], and next to nothing at right angles to both. The spins keep mostly to one axis, roughly along [1 0 3]. Their component along it makes up 97% of their squared length, with each direction of k weighted by its splitting squared. By the same measure, Rashba's pattern makes up 56%. The points that are equivalent to it, or nearly, have other axes, and over them all the share is 88%.", "The remaining notes are on the crystal's structure and ground state.", "Its cell's c ends 6% longer than in the measured structure from which it began, which is beyond the usual error.", "The crystal lies 9 meV per atom above another structure of this formula, a measured one (COD 9009268) in space group P2_1/c."]}, "run_times": {"this_property": ["r²SCAN+SOC single point with band energies (14 atoms, 54 k-points, with a search for the band edges over many further k-points): 51 s on 16 vCPUs (AMD EPYC)."]}}